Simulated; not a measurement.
{"formula": "Ba10CuRu4O20", "space_group": "I4/m", "property": "relaxed structure and formation energy", "method": {"name": "r²SCAN", "program": "dft", "known_error": "On oxides and halides in our tests, it missed measured formation enthalpies by 0.07 eV per atom and volumes by 1% on average. Its competing phases and elements may have used any of our builds. Put on one zero, their energies agreed within 0.13 meV per atom in nine of ten, but about one magnetic run in fifty ended in another state."}, "notes": ["A learned potential took the relaxation's first steps, and DFT finished it. No distortion of lower symmetry was looked for, except any that an order of spins or orbitals brings, so the crystal may be unstable against one.", "The hull is built from a list of measured and predicted phases of these elements, in the same method. Most of those were relaxed by a learned potential and then loosely by DFT, which in a few left the potential's cell as it was.", "In our tests the cohesive energies of 22 transition metals missed by 0.4 eV per atom on average, and a compound carries its elements' errors in proportion.", "The states at the Fermi level are averaged over about 0.1 eV.", "A label such as Ba1 counts that element's sites, in the structure's order.", "The formation energy is relative to bcc Ba, fcc Cu, hcp Ru and O₂ molecules.", "Our list of phases has no other structure of this formula, so none was compared.", "r²SCAN binds monovalent Cu in oxides too weakly against divalent Cu and the metal, by about 0.1 eV for each Cu atom in our test against measurement. So it makes Cu₂O unstable against CuO and Cu, though the real one is stable.", "Without a U, r²SCAN can turn an insulating oxide or halide with moments into a metal.", "The calculation leaves out spin–orbit coupling, which is strong on Ru, and can change or remove the moments, and with them the order and any gap.", "r²SCAN can give a metal moments that are too large, or that the real one lacks, and can choose the wrong order."], "caution": "Some of these results are doubtful; see the notes after them.", "structure": {"cell": {"a": 9.083, "c": 13.157}, "sites": [["Ba", "4e", 0, 0, 0.3545], ["Ba", "16i", 0.0975, 0.2939, 0.1425], ["Cu", "2a", 0, 0, 0], ["Ru", "8h", 0.2, 0.598, 0], ["O", "4c", 0, 0.5, 0], ["O", "4e", 0, 0, 0.151], ["O", "8h", 0.1053, 0.7864, 0], ["O", "8h", 0.3031, 0.395, 0], ["O", "16i", 0.0952, 0.2983, 0.3484]], "relaxed_in": "r²SCAN", "before_relaxation": {"source": "a guess, made by putting other elements into another crystal's structure, and relaxing or resizing it with learned potentials", "space_group": "I4/m", "cell": {"a": 8.972, "c": 13.261}, "sites": [["Ba", "4e", 0, 0, 0.3506], ["Ba", "16i", 0.0963, 0.2939, 0.1441], ["Cu", "2a", 0, 0, 0], ["Ru", "8h", 0.2031, 0.5929, 0], ["O", "4c", 0, 0.5, 0], ["O", "4e", 0, 0, 0.1507], ["O", "8h", 0.1078, 0.7824, 0], ["O", "8h", 0.3068, 0.3943, 0], ["O", "16i", 0.0946, 0.2983, 0.3458]]}}, "values": {"formation_energy_eV_per_atom": -2.287, "energy_above_hull_meV_per_atom": 3, "cohesive_energy_eV_per_atom": 5.32, "band_gap_eV": 0.0, "states_at_fermi_level_per_eV_per_atom": 0.18, "unenhanced_sommerfeld_coefficient_mJ_per_K2_per_mol_of_atoms": 0.41, "density_g_per_cm3": 6.61, "volume_Å3_per_atom": 15.5, "magnetic_order": "ferromagnetic", "kind_of_order_is_decided_in_this_method": false, "net_moment_μB_per_formula_unit": 11.0, "dimensions_of_bonding": 3, "is_polar": false, "nearest_neighbours_Å": {"Ru–O": 1.92, "Cu–O": 1.99, "Ba–O": 2.68}, "neighbours": {"Ba1 and Ba2": "9 O at 2.68 to 2.92 Å", "Cu": "6 O (2 at 1.99 and 4 at 2.16 Å) [CuO₆ octahedron]", "Ru": "6 O at 1.92 to 2.07 Å [RuO₆ octahedron]", "O1 and O4": "2 Ru at 1.99 to 2.07 Å (180° apart) and 4 Ba at 2.79 to 2.80 Å", "O2": "1 Cu at 1.99 Å and 5 Ba (1 at 2.68 and 4 at 2.81 Å)", "O3": "1 Ru at 1.92 Å, 1 Cu at 2.16 Å (Ru–O–Cu 180°) and 4 Ba (2 at 2.73 and 2 at 2.75 Å)", "O5": "1 Ru at 1.99 Å and 5 Ba at 2.71 to 2.92 Å"}, "shortest_distances_of_other_pairs_Å": {"Ba–Cu": 3.38, "Ba–Ru": 3.43, "Ba–Ba": 3.75}, "lowest_mixture_of_other_formulas": [{"formula": "Ba5Ru2O10", "space_group": "C222_1", "share_of_atoms": 0.971, "formation_energy_eV_per_atom": -2.357, "structure_is_by_analogy": true}, {"formula": "Cu", "share_of_atoms": 0.029}], "energy_above_that_mixture_meV_per_atom": 3}, "notes_on_the_results": {"notes": ["Through its 9 O, Ba1 shares faces with 5 Ba and 4 Ru, edges with 4 Ba, and corners with 8 Ba and 1 Cu. Through its 9 O, Ba2 shares faces with 5 Ba, 1 Cu and 3 Ru, edges with 4 Ba, and corners with 8 Ba and 1 Ru. Through its 6 O, Cu shares faces with 8 Ba, and corners with 2 Ba and 4 Ru. Through its 6 O, Ru shares faces with 8 Ba, and corners with 2 Ba, 1 Cu and 3 Ru (Ru–O–Ru 180°).", "The Ba₅Ru₂O₁₀ in the mixture lies 10 meV per atom below a measured form, which is in space group P6_3/mmc (COD 4030644).", "The relaxed crystal is itself among the listed phases, one built by analogy with a form of Sr₁₀CuRu₄O₂₀.", "The magnetic order is undecided, since the lowest states are too close to rank with confidence.", "A distortion to a lower symmetry shifts atoms by up to 0.02 Å, which is averaged out in the structure that is given. Before that averaging, Cu has 6 O (2 at 1.99, 2 at 2.14 and 2 at 2.19 Å); half of Ru has 6 O at 1.90 to 2.06 Å and half has 6 O at 1.93 to 2.07 Å."]}, "run_times": {"relaxation_and_ground_state": ["The learned potential PET-MAD, first guess at the structure, which DFT may not use (35 atoms): 14 s on 4 vCPUs (AMD EPYC).", "r²SCAN single point (35 atoms, 16 k-points, spin-polarised): 45 s on 4 vCPUs (Intel Xeon).", "r²SCAN single point, 27 runs: from 7 s (35 atoms, 4×4×4 k-mesh, light settings) to 1.9 min (35 atoms, 200 k-points, spin-polarised) on 16 vCPUs, summing to 24 min.", "r²SCAN relaxation, 9 runs (spin-polarised): from 84 s (35 atoms, 75 k-points, 8 steps) to 5.3 min (35 atoms, 200 k-points, 6 steps) on 16 vCPUs, summing to 29 min.", "r²SCAN single point with band energies, 3 runs (35 atoms, 200 k-points, spin-polarised): from 94 s (bands at 15 k-points) to 5.7 min (bands at 144 k-points) on 16 vCPUs, summing to 9.1 min.", "Together these used 17 vCPU-hours."]}}